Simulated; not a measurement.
{"formula": "BaPtAl9", "space_group": "P6_3/mmc", "property": "optical response and colour of a metal", "method": {"name": "r²SCAN", "program": "dft", "known_error": "In our tests on 21 metals, its reflectance near 633 nm missed the measured one by 4 percentage points in the median, but by 19 to 28 in copper, TiN and AuAl₂, and in an earlier test by 38 in VN."}, "notes": ["The spectrum is that of independent particles, without local fields or spin–orbit coupling. The free electrons' damping isn't calculated, but taken as 0.1 eV. The transitions between bands are smeared by 0.1 eV, and their lifetimes, which would smooth peaks and dips, are left out.", "A reflectance is a flat surface's at normal incidence, and the colour is that of its mirror reflection in daylight. They and ε are means over polarisations. The film is free-standing and has that mean ε, and the sunlight is AM1.5G. The sphere is far smaller than the wavelength, and a value for a range is a mean over photon energy.", "The lowest plasmon is taken as the first energy at which ε₁ rises through zero with an ε₂ under 2, or under 5 if that zero is sharp. The strongest peak of energy loss can lie far higher. Over 8 eV ε₁ often grazes zero, so the plasmon can be many eV wide, and another zero could have counted. Its energy hasn't been tested against measurement."], "values": {"unscreened_plasma_energy_of_free_electrons_eV": 3.97, "least_unscreened_plasma_energy_over_polarisations_eV": 3.58, "polarisation_of_plasmon_and_onset": "across c", "lowest_plasmon_eV": 13.33, "interband_onset_eV": null, "reflectance_percent": {"450 nm": 66, "550 nm": 65, "633 nm": 66, "650 nm": 66}, "permittivity_at_633_nm": {"ε1": -8.1, "ε2": 36}, "interband_ε2": {"0.5 eV": 65, "0.75 eV": 62, "1 eV": 61, "1.25 eV": 52, "1.5 eV": 35, "2 eV": 34, "3 eV": 20, "5 eV": 4.4}, "plasmonic_quality_−ε1/ε2_at_633_nm": 0.22, "colour_CIELAB": {"L*": 85, "a*": 1, "b*": -1, "C*": 1}, "sunlight_absorbed_by_an_opaque_piece_percent": 33, "daylight_through_a_10_nm_film_percent": 13, "width_of_hyperbolic_range_eV": 0.0, "absorption_of_a_small_sphere_in_water_um2_per_um3": {"400 to 700 nm": 9.1, "700 to 1350 nm": 3.3}, "mean_interband_ε2_from_800_to_2500_nm": 55}, "structure": {"cell": {"a": 7.657, "c": 8.309}, "sites": [["Ba", "2b", 0, 0, 0.25], ["Pt", "2c", "1/3", "2/3", 0.25], ["Al", "6h", 0.5271, 0.0542, 0.25], ["Al", "12k", 0.2101, 0.4202, 0.007]], "relaxed_in": "r²SCAN", "starting_structure": "a guess, made by putting other elements into another crystal's structure, and relaxing or resizing it with learned potentials"}, "ground_state": {"method": "r²SCAN", "program": "dft", "energy_above_hull_meV_per_atom": 7, "magnetic_order": "none"}, "notes_on_the_results": {"notes": ["The free electrons' plasma energy is 3.97 eV (4.1 across c and 3.6 along c). The plasmon is given for light polarised across c, where the crystal conducts best. That polarisation's ε₁ first rises through zero at 0.51 eV, but with an ε₂ of 77 that is too damped to count as a plasmon. The lowest zero that is sharp, or has little loss, is the plasmon at 13.33 eV.", "For light polarised across c, the ε₂ of the transitions between bands is already over 1 at 0.3 eV, the lowest energy that is looked at, so no onset is given. A clear window, in which it stays under 1 just above the plasmon, is looked for only where the plasmon lies under 5 eV.", "At 633 nm, by axis, ε is −14 + 38i across c and 3.6 + 31i along c. Depending on the polarisation, it reflects 70% across c and 59% along c, a contrast of 11 points.", "The absorption of a small sphere of it in water has no strong, clear peak between 0.5 and 5 eV, but rises to 83 μm² per μm³ by 5 eV. The sphere's plasmon needs ε₁ near −3.5 and a small ε₂.", "From 1.00 eV to 2.71 eV, ε₁ is negative for one polarisation and positive for another, and that is the widest of several such stretches. But to count as hyperbolic it has to be larger in size than ε₂ in both, and no such range is 0.05 eV wide. Within that stretch it comes nearest at 1.23 eV, where ε is −10 + 60i across c and 6.8 + 40i along c."]}, "run_times": {"this_property": ["r²SCAN single point with independent-particle optics (22 atoms, 6×6×6 k-mesh, 200 bands, k·p interpolation between the k-points): 61 s on 16 vCPUs (AMD EPYC)."]}}